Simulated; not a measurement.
{"formula": "Y2FeIn8", "space_group": "P4/mmm", "property": "Bader charges", "method": {"name": "r²SCAN, with Bader's analysis of the density", "program": "our DFT code", "known_error": "In our tests on over 100 crystals, our DFT code's and VASP's mean charges of an element differed by 0.01 e in the median, and by about 0.3 e at most, in perchlorates, where our DFT code's match a calculation with all the electrons."}, "notes": ["Sites are numbered by element in the order of the structure's list, and are given only where an element's atoms differ by 0.05 e or more.", "A Bader charge is not an oxidation state: in a salt it's usually smaller, and in an alloy it also counts how the atoms share the space.", "Our own script averages the atoms' charges, and gives any maximum of the density on a bond between two like atoms of a non-metal or metalloid to those atoms.", "Electrons between the atoms, as in an electride, count as an atom's unless the density has a maximum there.", "The remaining notes are on the crystal's structure and ground state.", "r²SCAN puts the magnetic metals Cr, Fe and Co too low in energy beside many of their compounds, so one that has been made can seem unstable, most of all where that element is among its competing phases.", "r²SCAN can give a metal moments that are too large, or that the real one lacks, and can choose the wrong order."], "structure": {"cell": {"a": 4.603, "c": 12.172}, "sites": [["Y", "2g", 0, 0, 0.3095], ["Fe", "1a", 0, 0, 0], ["In", "2e", 0, 0.5, 0.5], ["In", "2h", 0.5, 0.5, 0.3092], ["In", "4i", 0, 0.5, 0.1213]], "relaxed_in": "r²SCAN", "starting_structure": "a calculated one from the Open Quantum Materials Database"}, "values": {"mean_charges_e": {"Y": 1.47, "Fe": -0.1, "In": -0.35}, "charges_of_unlike_sites_e": {"In1": -0.48, "In2": -0.5, "In3": -0.22}, "mean_basin_volumes_Å3": {"Y": 17.1, "Fe": 15.4, "In": 26.0}}, "ground_state": {"method": "r²SCAN", "program": "our DFT code", "energy_above_hull_meV_per_atom": 22, "magnetic_order": "antiferromagnetic"}, "run_times": {"this_property": ["Our DFT code, r²SCAN single point with Bader charges (22 atoms, 243 k-points, spin-polarised): 57 s on 16 vCPUs (AMD EPYC)."]}}